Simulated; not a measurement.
{"formula": "MgZn2MnS4", "space_group": "I-42m", "property": "magnetocrystalline anisotropy and orbital moments", "method": {"name": "r²SCAN with spin–orbit coupling, in the projected form, by second variation", "program": "dft", "known_error": "On insulators with first-row d³ or high-spin d⁵ ions in our tests, it missed the measured anisotropy by up to 0.35 meV per magnetic atom. On eight of those in the DFT code, second variation missed by up to 0.13 meV, which was half of that crystal's measured value, and gave the wrong sign for one with a tiny anisotropy. r²SCAN has no unique form for spins that can tilt. On 60 random magnets with small cells, in the DFT code but with older PAW data and coarser k-meshes, the spin–orbit part in its multicollinear form, which we trust less, differed from the projected form's by a median of 21%, and had the other sign for 6. In the projected form, second variation came within 10% of self-consistent runs for 56 of the 58 of those that had both."}, "notes": ["These values belong to the calculated collinear order, which may well not be the real one, and another order would have others.", "In the calculated order, spins are opposed in half of the Mn–Mn pairs at 5.49 Å and in half at 6.77 Å. The real crystal's pattern can be another.", "The anisotropy is for 0 K, and includes the dipolar energy. We haven't tested the orbital moments against measurements.", "The remaining notes are on the crystal's structure and ground state.", "r²SCAN can choose the wrong magnetic order, or give one to a crystal that really has none."], "caution": "The crystal's structure or ground state is in some doubt; see the notes after the results.", "structure": {"cell": {"a": 5.488, "c": 11.092}, "sites": [["Mg", "2a", 0, 0, 0], ["Zn", "4d", 0, 0.5, 0.25], ["Mn", "2b", 0, 0, 0.5], ["S", "8i", 0.2477, 0.2477, 0.3694]], "relaxed_in": "r²SCAN", "starting_structure": "a calculated one from the Alexandria database"}, "values": {"anisotropy_constant_MJ_per_m3": 0.025, "anisotropy_energy_meV_per_magnetic_atom": 0.026, "easy_axis": "a", "hard_axis": "[0 1 −0.44]", "direction_is_clear_of_the_known_error": false, "orbital_moments_μB": {"spins along a": {"Mn": 0.005}, "spins along [0 1 0.56]": {"Mn": 0.004}}}, "ground_state": {"method": "r²SCAN", "program": "dft", "energy_above_hull_meV_per_atom": 30, "magnetic_order": "antiferromagnetic"}, "notes_on_the_results": {"notes": ["Spin–orbit coupling is added to the collinear state by second variation. In r²SCAN the spin moments within atomic spheres are Mn ±4.20 μB. Without spin–orbit coupling, and on a rough k-mesh, the gap is about 2.5 eV.", "The easiest direction comes out as a. Spins along [0 1 0.56] cost 0.0261 meV per magnetic atom more, and along [0 1 −0.44], the hardest, 0.0524. The barrier between the first two is K = 0.0251 MJ/m³. K is less than semilocal functionals usually miss by in an insulator, so which direction is easier isn't settled. The order has less symmetry than the crystal, and this is for the domain whose spins are reversed by the shortest step along b and kept by that along a.", "In meV per magnetic atom, the energy along [0 1 0.56] less that along a is made of +0.0115 from spin–orbit coupling in second variation and +0.0146 from the dipolar fields between the atoms (without a sample's shape). Half the change in each element's spin–orbit energy is Mg −0.0002, Zn +0.0032, Mn +0.0056, S +0.0027. That splits what two elements cause together equally between them, and would add up to the first part if second order were exact.", "Orbital moments are means over a site's atoms, projected on orthogonalised (Löwdin) atomic orbitals, in second variation, and positive where parallel to the atom's spin.", "The dipolar part is summed over the spin density of the run without spin–orbit coupling. It leaves out each atom's field on itself, taking an atom to be all the points that lie nearest to it. With touching spheres as the atoms, it would be +0.0158 meV per magnetic atom, in place of +0.0146.", "In its projected form, r²SCAN sees the spin density only along the direction that is being tested, so a tilt of the spins away from that direction has no exchange field.", "The finest k-mesh has 240 points, with a smearing of 0.05 eV. The directions are compared by their free energies at that smearing. The PAW data and the cutoff, of 528 eV, are the defaults of the DFT code.", "The remaining notes are on the crystal's structure and ground state.", "Without a U, the gap in r²SCAN of a compound with moments on an open d shell can be several times too narrow."]}, "run_times": {"this_property": ["r²SCAN single point (16 atoms, 30 k-points, spin-polarised): 15 s on 4 vCPUs (Intel Xeon).", "NumPy and SciPy, dipolar sum over the spin density: 9 s on 4 vCPUs (Intel Xeon).", "r²SCAN single point with force-theorem magnetic anisotropy, continued from the converged state, 2 runs (16 atoms, 30 k-points, spin-polarised): 56 s and 3.4 min (240-point k-mesh for the non-self-consistent bands) on 4 vCPUs (Intel Xeon).", "Together these used 19 vCPU-minutes."]}}